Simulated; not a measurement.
{"formula": "Y3RuRh", "space_group": "P2_1/c", "property": "orbital make-up of the electronic states", "method": {"name": "r²SCAN, with Löwdin's projections of the states", "program": "our DFT code", "known_error": "In our tests on 61 crystals, our DFT code and VASP agreed within 0.05 eV on a centre and 1 point on a share nine times in ten, but another choice of orbitals often changes a share by 10 to 60% of itself, and typically moves a centre by 0.1 eV, or by 0.3 for an early metal's d and 0.7 for a metal's p."}, "notes": ["Our DFT code projects the states on free atoms' orbitals, made orthogonal by Löwdin's method, and our own script averages over energy, so counts and shares are approximate.", "A shell's centre is the mean energy of the middle 80% of its filled states, over all its element's atoms, and its marks are the means around their 10% and 90% points. Its count includes its share of the bonds, so a formally empty shell has one too.", "Energies are from the Fermi level, and states are counted down to −12 eV, or −17 for Y 4d. A shell may have gaps between its marks, so its centre is a mean and needn't be a level. Weight in a distant band can pull a mark far out, and the centre too.", "Densities of states are of both spins, and are converged to about 5%, except beside narrow peaks and in dips. Those at the Fermi level are averaged over about 0.1 eV, so beside a steep edge they take in its tail.", "The rest of the states lies in shells that aren't named, such as most elements' outer s, or in no orbital, as between the atoms. Most metals' empty p shells aren't projected on, so their neighbours' counts and shares take in part of that weight.", "The d shell of Y is wide enough to take in part of the neighbours' states, so its weight in the filled states and at the Fermi level can be too high."], "structure": {"cell": {"a": 8.635, "b": 7.305, "c": 7.933, "beta": 112.09}, "sites": [["Y", "4e", 0.0271, 0.0097, 0.2128], ["Y", "4e", 0.2851, 0.6596, 0.1044], ["Y", "4e", 0.3601, 0.1974, 0.9693], ["Ru", "4e", 0.1023, 0.1752, 0.5658], ["Rh", "4e", 0.3835, 0.5219, 0.7949]], "relaxed_in": "r²SCAN", "starting_structure": "a calculated one from the Alexandria database"}, "values": {"filled_shells": {"Y 4d": {"electrons_per_atom": 1.9, "centre_eV": -2.05, "lower_mark_eV": -3.2, "upper_mark_eV": -0.4}, "Ru 4d": {"electrons_per_atom": 7.6, "centre_eV": -1.85, "lower_mark_eV": -2.9, "upper_mark_eV": -0.9}, "Rh 4d": {"electrons_per_atom": 8.5, "centre_eV": -2.38, "lower_mark_eV": -3.2, "upper_mark_eV": -1.4}}, "states_at_the_fermi_level_per_eV_per_atom": 0.62, "mean_states_per_eV_per_atom_in_ranges_from_the_fermi_level": {"−1.5 to 0 eV": 0.81, "−0.3 to 0 eV": 0.55, "0 to 0.3 eV": 0.66, "0 to 1.5 eV": 0.82}, "shares_at_the_fermi_level_percent": {"Y 4d": 56, "Ru 4d": 15, "Rh 4d": 9, "the rest": 19}, "states_at_the_fermi_level_per_eV_per_atom_of_its_element": {"Y 4d": 0.58, "Ru 4d": 0.48, "Rh 4d": 0.29}}, "ground_state": {"method": "r²SCAN", "program": "our DFT code", "energy_above_hull_meV_per_atom": 63, "magnetic_order": "none"}, "notes_on_the_results": {"notes": ["Within 1.5 eV of the Fermi level the density of states, per eV and atom and averaged over about 0.1 eV, is highest (1.51) at the lower end of that range. Within 1.5 eV of the Fermi level it is lowest (0.52) at −0.65 eV."]}, "run_times": {"this_property": ["Our DFT code, r²SCAN single point with density of states (20 atoms, 5×5×5 k-mesh, 648-point k-mesh for the density of states): 2.7 min on 16 vCPUs (Intel Xeon)."]}}